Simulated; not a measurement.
{"formula": "ZnTe", "space_group": "F-43m", "property": "the elastic constants, and the bulk, shear and Young's moduli", "method": {"name": "small strains, starting from the crystal as relaxed in revTPSS", "program": "VASP 6.6.1", "run_in": "revTPSS", "as_run": ["VASP strained the relaxed crystal, in revTPSS."], "in_general": "The cell is strained slightly along each independent direction, its atoms are relaxed, and the elastic constants are read from the stresses, in the ground state's own method and magnetic order. The moduli are Hill's means for a dense polycrystal at 0 K. They say how a perfect crystal gives at first, and nothing of when it yields or breaks. Our DFT code, VASP or ABINIT gives the forces and stresses, and our own scripts fit the constants to them. Outside our DFT code they also relax the atoms, and they correct VASP's stress for its cutoff."}, "notes": ["VASP strained the relaxed crystal, in revTPSS."], "values": {"bulk_modulus_in_GPa": 47, "shear_modulus_in_GPa": 23, "Young's_modulus_in_GPa": 59}, "structure": {"cell": {"a": 6.11}, "sites": [["Zn", "4a", 0, 0, 0], ["Te", "4c", 0.25, 0.25, 0.25]], "relaxed_in": "revTPSS", "starting_structure": "a measured one from the Crystallography Open Database"}, "notes_on_the_results": {"notes": ["Elastic constants in GPa (atoms relaxed under strains of about 1%): C₁₁ = 66.4, C₁₂ = 36.7, C₄₄ = 31.0.", "A polycrystal, by Hill's mean: bulk modulus 46.6 GPa, shear modulus 23.1 GPa, Young's modulus 59.4 GPa, Poisson's ratio 0.29."]}, "run_times": {"this_calculation": ["The learned potential PET-OMat, finite-difference Hessian to precondition DFT's relaxation, 2 runs (2 atoms): 10 s each on 4 vCPUs (AMD EPYC).", "VASP, revTPSS relaxation in a fixed cell for the elastic constants, 2 runs (2 atoms, 7×7×7 k-mesh): 54 s (2 steps) and 71 s (3 steps) on 4 vCPUs (Intel Xeon).", "Together these used 9.7 vCPU-minutes."]}}